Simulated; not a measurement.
{"formula": "MgCoAl5", "space_group": "P4/mmm", "property": "electric field gradients and quadrupole couplings", "method": {"name": "r²SCAN", "program": "dft", "known_error": "In our tests on 74 crystals, 83 quadrupole couplings of various elements lay typically 10% from the measured ones, and within 25% four times in five, though small ones can be far off."}, "notes": ["The gradients are for atoms at rest. Vzz is the tensor's principal value of largest size. A coupling is the size of eQVzz/h, for the isotope's tabulated quadrupole moment Q (Stone, IAEA, INDC(NDS)-0833, 2021). A site's number counts its element's sites in the structure's order.", "The remaining notes are on the crystal's structure and ground state.", "r²SCAN puts the magnetic metals Cr, Fe and Co too low in energy beside many of their compounds, so one that has been made can seem unstable, most of all where that element is among its competing phases."], "caution": "Some of these results are doubtful; see the notes after them.", "values": {"sites": {"Mg": {"Vzz_1e21_V_per_m2": 0.3, "asymmetry": 0.0, "isotope": "25Mg", "quadrupole_coupling_size_MHz": 1.47, "highest_NQR_line_MHz": 0.44}, "Co": {"Vzz_1e21_V_per_m2": 1.78, "asymmetry": 0.0, "isotope": "59Co", "quadrupole_coupling_size_MHz": 18.1, "highest_NQR_line_MHz": 3.87}, "Al1": {"Vzz_1e21_V_per_m2": -0.39, "asymmetry": 0.0, "Vzz_axis": "along c", "isotope": "27Al", "quadrupole_coupling_size_MHz": 1.37, "highest_NQR_line_MHz": 0.412}, "Al2": {"Vzz_1e21_V_per_m2": -3.07, "asymmetry": 0.98, "isotope": "27Al", "quadrupole_coupling_size_MHz": 10.9, "highest_NQR_line_MHz": 2.89}}}, "structure": {"cell": {"a": 4.118, "c": 6.568}, "sites": [["Mg", "1a", 0, 0, 0], ["Co", "1b", 0, 0, 0.5], ["Al", "1c", 0.5, 0.5, 0], ["Al", "4i", 0, 0.5, 0.3034]], "relaxed_in": "r²SCAN", "starting_structure": "a guess, made by putting other elements into a known structure and scaling its cell"}, "ground_state": {"method": "r²SCAN", "program": "dft", "energy_above_hull_meV_per_atom": 56, "magnetic_order": "none"}, "notes_on_the_results": {"notes": ["By Löwdin's projections, Al1's p orbital along the axis of Vzz holds 0.81 electrons, and the two across it 0.90 each on average; Al2's p orbital along the axis of Vzz holds 0.90 electrons, and the two across it 0.69 each on average. These counts move charge from anions to cations, so they compare only between sites with like neighbours, and to about 0.03 electron. In our tests such counts followed large changes of a gradient, but not always those of about 10%.", "At Mg and Co, a coarser mesh of k-points may change the gradient by up to a quarter, or by 0.04 × 10²¹ V/m² where it is small.", "Where the asymmetry is near 1, Vzz's sign and axis say little."]}, "run_times": {"this_property": ["r²SCAN single point with electric field gradients (7 atoms, 3,528 k-points): 8 s on 16 vCPUs (AMD EPYC).", "r²SCAN single point with electric field gradients (7 atoms, 1,690 k-points): 9 s on 4 vCPUs (AMD EPYC).", "r²SCAN single point (7 atoms, 720 k-points): 7 s on 4 vCPUs (AMD EPYC).", "Together these used 3.2 vCPU-minutes."]}}